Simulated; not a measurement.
{"formula": "Nb6Ru5Pt", "space_group": "C2/m", "property": "orbital make-up of the electronic states", "method": {"name": "r²SCAN, with Löwdin's projections of the states", "program": "our DFT code", "known_error": "In our tests on 61 crystals, our DFT code and VASP agreed within 0.05 eV on a centre and 1 point on a share nine times in ten, but another choice of orbitals often changes a share by 10 to 60% of itself, and typically moves a centre by 0.1 eV, or by 0.3 for an early metal's d and 0.7 for a metal's p."}, "notes": ["Our DFT code projects the states on free atoms' orbitals, made orthogonal by Löwdin's method, and our own script averages over energy, so counts and shares are approximate.", "A shell's centre is the mean energy of the middle 80% of its filled states, over all its element's atoms, and its marks are the means around their 10% and 90% points. Its count includes its share of the bonds, so a formally empty shell has one too.", "Energies are from the Fermi level, and states are counted down to −12 eV, or −17 for Nb 4d. A shell may have gaps between its marks, so its centre is a mean and needn't be a level. Weight in a distant band can pull a mark far out, and the centre too.", "Densities of states are of both spins, and are converged to about 5%, except beside narrow peaks and in dips. Those at the Fermi level are averaged over about 0.1 eV, so beside a steep edge they take in its tail.", "The rest of the states lies in shells that aren't named, such as most elements' outer s, or in no orbital, as between the atoms. Most metals' empty p shells aren't projected on, so their neighbours' counts and shares take in part of that weight.", "These states are calculated without spin–orbit coupling, which would split Pt 5d."], "structure": {"cell": {"a": 13.652, "b": 6.095, "c": 4.636, "beta": 98.96}, "sites": [["Nb", "4g", 0, 0.2461, 0], ["Nb", "8j", 0.1628, 0.2457, 0.7116], ["Ru", "2c", 0, 0, 0.5], ["Ru", "4i", 0.1771, 0, 0.2149], ["Ru", "4i", 0.3275, 0, 0.7835], ["Pt", "2d", 0, 0.5, 0.5]], "relaxed_in": "r²SCAN", "starting_structure": "a calculated one from the Alexandria database"}, "values": {"filled_shells": {"Nb 4d": {"electrons_per_atom": 4.1, "centre_eV": -2.74, "lower_mark_eV": -5.0, "upper_mark_eV": -0.4}, "Ru 4d": {"electrons_per_atom": 7.3, "centre_eV": -2.77, "lower_mark_eV": -4.6, "upper_mark_eV": -1.0}, "Pt 5d": {"electrons_per_atom": 8.8, "centre_eV": -4.41, "lower_mark_eV": -5.4, "upper_mark_eV": -1.8}}, "states_at_the_fermi_level_per_eV_per_atom": 0.72, "mean_states_per_eV_per_atom_in_ranges_from_the_fermi_level": {"−1.5 to 0 eV": 0.88, "−0.3 to 0 eV": 0.88, "0 to 0.3 eV": 0.72, "0 to 1.5 eV": 0.85}, "shares_at_the_fermi_level_percent": {"Nb 4d": 56, "Ru 4d": 30, "Pt 5d": 3, "the rest": 11}, "states_at_the_fermi_level_per_eV_per_atom_of_its_element": {"Nb 4d": 0.8, "Ru 4d": 0.52, "Pt 5d": 0.23}}, "ground_state": {"method": "r²SCAN", "program": "our DFT code", "energy_above_hull_meV_per_atom": 66, "magnetic_order": "none"}, "notes_on_the_results": {"notes": ["Within 1.5 eV of the Fermi level the density of states, per eV and atom and averaged over about 0.1 eV, is highest (1.48) at the upper end of that range. Within 1.5 eV of the Fermi level it is lowest (0.60) at +0.65 eV."]}, "run_times": {"this_property": ["Our DFT code, r²SCAN single point with density of states (12 atoms, 392 k-points, 2,016-point k-mesh for the density of states): 44 s on 16 vCPUs (AMD EPYC)."]}}